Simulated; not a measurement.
{"formula": "LaRuC2", "space_group": "Amm2", "property": "plasma frequency and Fermi velocity", "method": {"name": "r²SCAN", "program": "The DFT code and BoltzTraP2 26.3.1", "known_error": "In our tests on 28 metals, its plasma frequencies missed the measured ones by 13% in the median and were mostly too high, most of all in the magnets Fe and FeSn, at 1.7 and 2.6 times the measured."}, "notes": ["BoltzTraP2 interpolated the bands from 1326 irreducible k-points. The sums over the Fermi surface are at 300 K, without spin–orbit coupling. The plasma frequency is Drude's, unscreened. All electrons are taken to have one mean free path λ, which isn't calculated. Correlations that make electrons heavier are left out."], "caution": "The crystal's structure or ground state is in some doubt; see the notes after the results.", "structure": {"cell": {"a": 4.098, "b": 4.747, "c": 6.262}, "sites": [["La", "2a", 0, 0, 0], ["Ru", "2b", 0.5, 0, 0.3813], ["C", "4e", 0.5, 0.1454, 0.7034]], "relaxed_in": "r²SCAN", "starting_structure": "a calculated one from the Alexandria database"}, "values": {"plasma_frequency_eV": 3.52, "rms_fermi_velocity_1e5_m_per_s": 4.5, "resistivity_times_mean_free_path_1e-16_ohm_m2": 18.6, "lowest_plasma_frequency_eV": 0.97, "highest_plasma_frequency_eV": 4.59, "resistivity_times_mean_free_path_along_best_axis_1e-16_ohm_m2": 11.1, "resistivity_times_mean_free_path_along_worst_axis_1e-16_ohm_m2": 150}, "ground_state": {"method": "r²SCAN", "program": "dft", "energy_above_hull_meV_per_atom": 44, "magnetic_order": "none"}, "notes_on_the_results": {"notes": ["The plasma frequency is 4.59 eV along c, 3.89 along b and 0.97 along a, with a root mean square of 3.52. On their own k-mesh, these sums have 0.36 states per eV and atom at the Fermi level.", "The resistivity times λ is 11.1 × 10⁻¹⁶ Ω m² along c, 15.5 along b and 150 along a, with a harmonic mean of 18.6.", "The remaining notes are on the crystal's structure and ground state.", "Another structure of this formula, one built by analogy with a form of GdRuC₂, in space group Cmcm, lies 18 meV per atom below the crystal."]}, "run_times": {"this_property": ["r²SCAN single point with band energies, 4 runs (4 atoms, 800 k-points): from 11 s (bands at 214 k-points) to 17 s (bands at 509 k-points) on 4 vCPUs (AMD EPYC), summing to 58 s.", "r²SCAN single point with band energies (4 atoms, 800 k-points, bands at 1,326 k-points): 11 s on 16 vCPUs (AMD EPYC).", "BoltzTraP2, band interpolation and Boltzmann transport, 3 runs (4 atoms): from 3 s (2 bands, 214 irreducible k-points) to 11 s (3 bands, 1,326 irreducible k-points) on 4 vCPUs (AMD EPYC), summing to 19 s.", "Together these used 8.1 vCPU-minutes."]}}